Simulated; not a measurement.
{"formula": "Os2OBr8", "space_group": "C2/m", "property": "effective masses", "method": {"name": "r²SCAN+rVV10 without spin–orbit coupling or phonons, as the bare bands' conductivity masses, averaged over each edge's carriers at 300 K", "program": "The DFT code and BoltzTraP2 26.3.1"}, "notes": ["A carrier's mass is the harmonic mean over directions.", "The distance to the next band is the least at one k-point, among the states within 0.1 eV of the edge.", "Spin–orbit coupling on its heavy atoms can change the masses markedly.", "The moments are held in their order, which a real crystal may have lost at 300 K. Another order, even of nearly the same energy, can halve or double a heavy mass.", "The remaining notes are on the crystal's structure and ground state.", "Without a U, the gap in r²SCAN+rVV10 of a compound with moments on an open d shell can be several times too narrow.", "The magnetic orders were compared without spin–orbit coupling, which is strong on Os, and can change which is lowest.", "r²SCAN+rVV10 can choose the wrong magnetic order, or give one to a crystal that really has none."], "caution": "Some of these results are doubtful; see the notes after them.", "structure": {"cell": {"a": 8.222, "b": 11.223, "c": 6.823, "beta": 96.46}, "sites": [["Os", "4i", 0.0946, 0, 0.2545], ["O", "2a", 0, 0, 0], ["Br", "4i", 0.1917, 0, 0.6228], ["Br", "4i", 0.376, 0, 0.1875], ["Br", "8j", 0.0922, 0.2174, 0.2696]], "relaxed_in": "r²SCAN+rVV10", "starting_structure": "a calculated one from the Alexandria database"}, "values": {"electron_mass_mₑ": 3.2, "electron_masses_by_direction_mₑ": {"at 12° from a": 2.3, "along b": 2.7, "at 12° from the normal to the ab plane": 7.0}, "electron_density_of_states_mass_mₑ": 4.4, "effective_density_of_conduction_states_at_300_K_per_cm3": 2.3e+20, "distance_to_the_next_conduction_band_of_its_spin_eV": 0.06, "hole_mass_mₑ": 1.5, "hole_masses_by_direction_mₑ": {"at 8° from the normal to the ab plane": 0.78, "along b": 2.2, "at 8° from a": 3.5}, "hole_density_of_states_mass_mₑ": 1.6, "effective_density_of_valence_states_at_300_K_per_cm3": 5.1e+19, "distance_to_the_next_valence_band_of_its_spin_eV": 0.07}, "ground_state": {"method": "r²SCAN+rVV10", "program": "dft", "energy_above_hull_meV_per_atom": 42, "magnetic_order": "antiferromagnetic"}, "notes_on_the_results": {"notes": ["The gap of these bands, 0.25 eV, is well under HSE06's, 1.05, so their edges may be other states than the real ones, or have other shapes.", "The magnetic cell is twice as large as the crystal's primitive cell. That folds the bands, so the next band can be the same one, brought from another wavevector."], "on_the_method": {"known_error": "We have no test on magnets or on bands as narrow as its electrons', whose masses depend strongly on the functional, and whose real carriers often hop as small polarons."}}, "run_times": {"this_property": ["r²SCAN+rVV10 single point with band energies, 6 runs (22 atoms, 80 k-points, spin-polarised): from 14 s (bands at 1 k-point) to 3.0 min (bands at 320 k-points) on 16 vCPUs, summing to 8.0 min.", "BoltzTraP2, band interpolation and Boltzmann transport (22 atoms, 14 bands, 451 irreducible k-points): 4 s on 4 vCPUs (Intel Xeon).", "Together these used 2.1 vCPU-hours."]}}